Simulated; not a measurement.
{"formula": "Hf7SiO16", "space_group": "P1", "property": "spin–orbit splittings at the band edges", "method": {"name": "r²SCAN with spin–orbit coupling", "program": "dft", "known_error": "In our tests on 11 semiconductors with no atom heavier than tellurium, r²SCAN's split-off energies were typically 5% under the measured ones (in Carrier and Wei, arXiv:cond-mat/0403409), while its gaps are usually too narrow, and its spin splittings have had only one test against measurement (Sakano et al., arXiv:1205.3005)."}, "notes": ["The bands, and so the gap, were made self-consistent with spin–orbit coupling, with no atom moved.", "Coordinates of k are in the reciprocal axes of the conventional cell.", "The remaining notes are on the crystal's structure and ground state.", "The gap in r²SCAN is typically 20 to 30% too narrow, by our tests."], "values": {"r²SCAN_gap_without_the_coupling_eV": 4.97, "r²SCAN_gap_with_the_coupling_eV": 4.95, "valence_top_at": "near k = (0.04, −0.04, 0)", "conduction_bottom_at": "near k = (0, 0.46, 0.04)", "valence_spin_splitting_meV": 3, "valence_spin_splitting_coefficient_α_eV_Å": "under 0.05", "conduction_spin_splitting_meV": 7, "conduction_spin_splitting_coefficient_α_eV_Å": 0.08}, "structure": {"cell": {"a": 7.308, "b": 7.363, "c": 10.115, "alpha": 84.46, "beta": 84.44, "gamma": 86.27}, "sites": [["Hf", "1a", 0, 0, 0], ["Hf", "1a", 0.001, 0.0224, 0.4892], ["Hf", "1a", 0.1693, 0.2613, 0.2176], ["Hf", "1a", 0.1904, 0.2367, 0.7384], ["Hf", "1a", 0.2032, 0.7298, 0.2293], ["Hf", "1a", 0.228, 0.7095, 0.7061], ["Hf", "1a", 0.4604, 0.0563, 0.499], ["Hf", "1a", 0.4912, 0.4981, 0.9871], ["Hf", "1a", 0.6586, 0.78, 0.2157], ["Hf", "1a", 0.6766, 0.7621, 0.7271], ["Hf", "1a", 0.7004, 0.2385, 0.2254], ["Hf", "1a", 0.7165, 0.2256, 0.7226], ["Hf", "1a", 0.9458, 0.5385, 0.4892], ["Hf", "1a", 0.9725, 0.5509, 0.9833], ["Si", "1a", 0.4914, 0.057, 0.9861], ["Si", "1a", 0.5122, 0.5315, 0.4725], ["O", "1a", 0.0369, 0.7957, 0.3961], ["O", "1a", 0.06, 0.7941, 0.8818], ["O", "1a", 0.1168, 0.48, 0.3279], ["O", "1a", 0.13, 0.9953, 0.1681], ["O", "1a", 0.1518, 0.4655, 0.8297], ["O", "1a", 0.1891, 0.9846, 0.6326], ["O", "1a", 0.2345, 0.5278, 0.0877], ["O", "1a", 0.2478, 0.1097, 0.388], ["O", "1a", 0.2744, 0.0879, 0.9194], ["O", "1a", 0.3, 0.5138, 0.5701], ["O", "1a", 0.4198, 0.6776, 0.3406], ["O", "1a", 0.4312, 0.6714, 0.8288], ["O", "1a", 0.4329, 0.2143, 0.121], ["O", "1a", 0.4512, 0.8421, 0.0863], ["O", "1a", 0.4522, 0.1922, 0.6634], ["O", "1a", 0.4861, 0.7906, 0.5844], ["O", "1a", 0.5375, 0.326, 0.4029], ["O", "1a", 0.5598, 0.2719, 0.898], ["O", "1a", 0.6256, 0.9634, 0.8525], ["O", "1a", 0.6275, 0.9909, 0.3338], ["O", "1a", 0.6497, 0.5068, 0.1398], ["O", "1a", 0.6636, 0.479, 0.6101], ["O", "1a", 0.7225, 0.034, 0.0823], ["O", "1a", 0.7237, 0.6118, 0.3886], ["O", "1a", 0.7485, 0.0155, 0.5985], ["O", "1a", 0.7515, 0.5719, 0.8809], ["O", "1a", 0.9094, 0.2049, 0.3439], ["O", "1a", 0.929, 0.736, 0.1285], ["O", "1a", 0.9363, 0.1663, 0.8379], ["O", "1a", 0.9498, 0.7017, 0.6426], ["O", "1a", 0.9559, 0.2952, 0.0901], ["O", "1a", 0.9846, 0.2883, 0.5984]], "relaxed_in": "r²SCAN", "starting_structure": "a calculated one from the Open Quantum Materials Database"}, "ground_state": {"method": "r²SCAN", "program": "dft", "energy_above_hull_meV_per_atom": 96, "magnetic_order": "none"}, "notes_on_the_results": {"notes": ["Without the coupling, neither edge is a threefold level that lies clear of the other bands, so no split-off energy is given.", "Spins at the valence edge: the band's two branches lie 2.7 meV apart. The edge lies 0.052 Å⁻¹ from Γ, where time reversal makes them meet, and under 1 meV higher than the band there. Near Γ they have no splitting that is linear in k, or one with a coefficient under 0.05 eV Å. The fit gives about 0.028, which is too small to be resolved here.", "Spins at the conduction edge: the band's two branches lie 7.1 meV apart. The edge lies 0.046 Å⁻¹ from the zone-boundary point k = (0, 0.5, 0), where time reversal makes them meet, and 1.4 meV lower than the band there. Near that point they part by 2αk, with a linear coefficient α of 0.08 eV Å roughly along [0 2 −3], under 0.05 roughly along [2 1 0], and next to nothing at right angles to both. The spins mix Rashba's pattern with a radial one. Their component along any one axis makes up at most 83% of their squared length, with each direction of k weighted by its splitting squared. Rashba's pattern makes up 24% of the spins' squared length, with the same weights."]}, "run_times": {"this_property": ["r²SCAN+SOC single point with band energies (48 atoms, 18 k-points, with a search for the band edges over many further k-points): 8.6 min on 16 vCPUs (AMD EPYC)."]}}